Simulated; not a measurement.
{"formula": "AgZn3Ga3", "space_group": "P6_3/m", "property": "plasma frequency and Fermi velocity", "method": {"name": "r²SCAN", "program": "The DFT code and BoltzTraP2 26.3.1", "known_error": "In our tests on 28 metals, its plasma frequencies missed the measured ones by 13% in the median and were mostly too high, most of all in the magnets Fe and FeSn, at 1.7 and 2.6 times the measured."}, "notes": ["BoltzTraP2 interpolated the bands from 5820 irreducible k-points. The sums over the Fermi surface are at 300 K, without spin–orbit coupling. The plasma frequency is Drude's, unscreened. All electrons are taken to have one mean free path λ, which isn't calculated. Correlations that make electrons heavier are left out."], "structure": {"cell": {"a": 7.72, "c": 4.458}, "sites": [["Ag", "2c", "1/3", "2/3", 0.25], ["Zn", "6h", 0.5188, 0.0946, 0.25], ["Ga", "6h", 0.1074, 0.8538, 0.25]], "relaxed_in": "r²SCAN", "starting_structure": "a calculated one from the Alexandria database"}, "values": {"plasma_frequency_eV": 7.92, "rms_fermi_velocity_1e5_m_per_s": 11.3, "resistivity_times_mean_free_path_1e-16_ohm_m2": 9.36, "lowest_plasma_frequency_eV": 7.09, "highest_plasma_frequency_eV": 9.38, "resistivity_times_mean_free_path_along_best_axis_1e-16_ohm_m2": 6.84, "resistivity_times_mean_free_path_along_worst_axis_1e-16_ohm_m2": 11.5}, "ground_state": {"method": "r²SCAN", "program": "dft", "energy_above_hull_meV_per_atom": 120, "magnetic_order": "none"}, "notes_on_the_results": {"notes": ["The plasma frequency is 7.09 eV in the ab plane and 9.38 along c, with a root mean square of 7.92. On their own k-mesh, these sums have 0.31 states per eV and atom at the Fermi level.", "The resistivity times λ is 11.5 × 10⁻¹⁶ Ω m² in the ab plane and 6.84 along c, with a harmonic mean of 9.36."]}, "run_times": {"this_property": ["r²SCAN single point with band energies, 19 runs (14 atoms, 225 k-points): from 8 s (bands at 48 k-points) to 60 s (bands at 832 k-points) on 16 vCPUs, summing to 9.4 min.", "BoltzTraP2, band interpolation and Boltzmann transport, 5 runs (14 atoms, 10 bands): from 19 s (48 irreducible k-points) to 41 s (2,058 irreducible k-points) on 4 vCPUs (Intel Xeon), summing to 2.0 min.", "BoltzTraP2, band interpolation and Boltzmann transport (14 atoms, 10 bands, 5,820 irreducible k-points): 2.5 min on 32 vCPUs (AMD EPYC).", "Together these used 4.0 vCPU-hours."]}}